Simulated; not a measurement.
{"material": "Pm-3n W(110) on C2/c Cu₆Sn₅(100)", "family": "joints between two conductors", "design": {"substrate": "Cu6Sn5", "film": "W Pm-3n", "fit": 1}, "method": "One abrupt interface between two stoichiometric slabs in vacuum, at 0 K, with the film strained to the substrate. Each crystal was relaxed beforehand in r²SCAN+rVV10 in VASP. The learned potential PET-MAD ranked its faces and endings, and with D3 chose the arrangement, and but for a ferromagnet set the film's thinning and inner displacements and each slab's far face, which DFT holds as they are. r²SCAN+rVV10 in our DFT code (PAW, 480 eV, dipole correction) relaxed up to 6 Å on each side of the interface, and the same atoms of each slab alone, for up to three pairs of endings. The values are those of the pair with the highest work of separation less what its two cuts cost in the potential.", "check_against_measurements": {"summary": "The works were compared with published values for 30 pairs. The 6 pairs of solid elements, whose values rest on estimated surface energies, were 0.27 J/m² off (root mean square), but the 24 of a metal on a carbide, nitride or boride, mostly measured as liquid drops and then raised by 28% (the median by which the solid metals' calculated surface energies exceed their liquids' measured surface tensions), were 1.3 J/m² too high on average, and their differences hardly beat predicting none (1.15 against 1.26 J/m²). The work functions of 41 faces, nearly all of elements, were 0.31 eV off, and 0.11 eV too low on average. Works between other compounds, and the distance, are unchecked. About a fifth of the library was added after this comparison: most of its magnets, ordered alloys and semimetals, every crystal of over 24 atoms, and those with Pr, Nd or a noble gas.", "properties": {"work of separation": {"bar": "missed, with an error in a change of 1.18 J/m², against a bar of 0.45 and 1.44 for predicting no change", "least_change_taken_as_resolved": "1.45 J/m²"}, "contact potential": {"bar": "missed, with an error in a change of 0.41 eV, against a bar of 0.30 and 0.82 for predicting no change", "least_change_taken_as_resolved": "0.45 eV"}}}, "known_limit": "Where a line on other endings gives only their values, their warnings weren't printed. Such an ending may have a field, charge in its bands, next to no gap or rearranged atoms, as about half of those in a test of junctions did.", "warnings": ["Nothing tests whether the two crystals would react, or whether this interface could be grown. Other faces, endings or oxygen contents can give very different values."], "caution": "Some of these results are doubtful; see the notes after them.", "substrate": {"formula": "Cu6Sn5", "space_group": "C2/c", "lattice_lengths_A": [10.944, 7.237, 9.824], "face": "(100)", "cells_in_the_ending": 1, "outer_planes_before_relaxing": "Cu₂Sn₂, Cu₄Sn₂ at 1.2 Å, Cu₂Sn₂ at 2.3 Å", "bare_work_function_eV": 4.54}, "film": {"formula": "W", "space_group": "Pm-3n", "lattice_lengths_A": [5.037, 5.037, 5.037], "face": "(110)", "cells_in_the_ending": 1, "outer_planes_before_relaxing": "W₂, W₂ at 0.9 Å, W₂ at 1.8 Å, W₂ at 2.7 Å", "bare_work_function_eV": 4.81}, "fit": "2 cells of W(110) on 1 of Cu₆Sn₅(100), with [1-10] along [010], in 71.1 Å² and 130 atoms; the film is strained by +1.6% and −2.5% in the plane and +0.2% along its normal", "values": {"work_of_separation_J_per_m2": 3.87, "shortest_distance_across_A": 2.61, "contact_potential_eV": 0.26}, "standard_errors": {}, "definitions": {"work_of_separation_J_per_m2": "The energy to part the interface into two relaxed slabs, with the film still strained.", "shortest_distance_across_A": "The shortest distance between an atom of the substrate and one of the film.", "contact_potential_eV": "The film's work function less the substrate's, on the bare faces that join."}, "search": ["the learned potential PET-MAD, with D3's dispersion, relaxed 48 placings of 6 pairs of endings, and has a work of separation of 3.98 J/m² for this one", "Cu₆Sn₅ ends, before relaxing and in one cell of its face, in Cu₂Sn₂, Cu₄Sn₂ at 1.2 Å, Cu₂Sn₂ at 2.3 Å", "W ends, before relaxing and in one cell of its face, in W₂, W₂ at 0.9 Å, W₂ at 1.8 Å, W₂ at 2.7 Å"], "other_endings": ["in the same DFT with Cu₆Sn₅ ending in Cu₂Sn₂, Cu₂Sn₂ at 1.1 Å, Cu₂Sn₂ at 2.2 Å, which ranks 0.15 J/m² behind: contact potential +0.23 eV and work of separation 3.72 J/m²", "in the same DFT with Cu₆Sn₅ ending in Cu₂Sn₂, Cu₂Sn₂ at 1.2 Å, Cu₄Sn₂ at 2.3 Å and W ending in W, W₂ at 0.9 Å, W₂ at 1.8 Å, W₂ at 2.7 Å, which ranks 0.31 J/m² behind: contact potential −0.48 eV and work of separation 3.72 J/m²"], "bonding": "shortest distance across 2.61 Å (W–Cu, the film's atom first); contacts within 1.17 times their covalent radii and 0.7 Å of both atoms' shortest: W–Cu 29.5 per nm² at 2.61–3.22 Å, W–Sn 25.3 per nm² at 2.74–3.44 Å", "structure": {"cell_A": [[7.237, 0.0, 0.0], [0.0, 9.824, 0.0], [0.0, 0.0, 43.2]], "symbols": "Cu Cu Sn Sn Sn Sn Cu Cu Sn Sn Cu Cu Cu Cu Cu Cu Sn Sn Cu Cu Sn Sn Cu Cu Sn Sn Sn Sn Cu Cu Sn Sn Cu Cu Cu Cu Cu Cu Sn Sn Cu Cu Sn Sn Cu Cu Sn Sn Sn Sn Cu Cu Sn Sn Cu Cu Cu Cu Cu Cu Sn Sn Cu Cu Sn Sn W W W W W W W W W W W W W W W W W W W W W W W W W W W W W W W W W W W W W W W W W W W W W W W W W W W W W W W W W W W W W W W W", "substrate_atoms": 66, "positions_from_the_learned_potential_A": [[3.28, 8.64, 7.09], [3.95, 3.73, 7.09], [2.52, 6.07, 7.02], [4.7, 1.17, 7.02], [0.85, 9.33, 7.73], [6.37, 4.41, 7.73], [0.13, 6.81, 8.09], [7.1, 1.9, 8.1], [2.4, 2.68, 8.84], [4.83, 7.58, 8.84], [3.35, 0.12, 9.17], [3.88, 5.03, 9.17], [7.19, 8.22, 10.13], [0.05, 3.31, 10.13], [6.12, 5.7, 10.18], [1.11, 0.79, 10.18], [1.52, 5.74, 10.09], [5.72, 0.82, 10.08], [3.84, 6.35, 11.29], [3.39, 1.44, 11.29], [4.82, 3.69, 11.29], [2.41, 8.6, 11.29], [7.21, 9.57, 12.23], [0.03, 4.66, 12.23], [6.11, 7.14, 12.45], [1.12, 2.23, 12.45], [4.74, 0.23, 13.24], [2.5, 5.14, 13.24], [3.65, 7.62, 13.46], [3.59, 2.71, 13.46], [6.07, 3.63, 14.38], [1.17, 8.54, 14.38], [7.06, 1.01, 14.45], [0.18, 5.92, 14.45], [3.62, 9.01, 15.55], [3.62, 4.09, 15.55], [2.44, 6.55, 15.55], [4.79, 1.64, 15.55], [5.05, 6.55, 15.55], [2.18, 1.64, 15.55], [0.18, 7.18, 16.65], [7.06, 2.26, 16.65], [1.17, 4.56, 16.72], [6.07, 9.47, 16.72], [3.68, 0.52, 17.68], [3.68, 5.5, 17.62], [2.5, 7.97, 17.82], [4.78, 3.04, 17.85], [1.21, 1.09, 18.6], [6.07, 6.02, 18.8], [0.05, 8.52, 18.78], [7.19, 3.56, 18.84], [2.45, 4.29, 19.55], [4.89, 9.08, 20.0], [3.52, 1.76, 19.83], [3.56, 6.71, 19.86], [0.03, 0.22, 20.85], [0.14, 4.8, 21.03], [5.55, 6.53, 21.4], [1.24, 2.5, 20.95], [1.08, 7.64, 20.94], [5.77, 2.44, 20.94], [3.53, 7.96, 22.22], [3.41, 2.97, 22.31], [3.09, 5.43, 22.21], [2.84, 0.55, 22.1], [3.14, 5.25, 36.18], [3.13, 7.7, 36.18], [5.91, 6.47, 35.49], [0.35, 4.02, 35.49], [4.99, 4.02, 34.71], [1.27, 6.48, 34.71], [4.07, 6.48, 33.72], [2.19, 4.02, 33.72], [6.75, 5.25, 32.85], [6.75, 7.7, 32.84], [2.21, 6.47, 31.98], [4.04, 4.02, 31.97], [1.32, 4.02, 31.07], [4.94, 6.48, 31.07], [0.42, 6.48, 30.18], [5.84, 4.02, 30.18], [3.13, 5.25, 29.29], [3.13, 7.71, 29.29], [5.84, 6.48, 28.4], [0.42, 4.02, 28.4], [4.93, 4.02, 27.5], [1.32, 6.48, 27.51], [4.03, 6.49, 26.64], [2.2, 4.02, 26.59], [6.75, 5.24, 25.78], [6.74, 7.71, 25.75], [2.22, 6.46, 24.87], [4.01, 4.04, 24.85], [1.29, 3.94, 23.8], [4.93, 6.54, 23.98], [0.23, 6.38, 23.22], [5.95, 4.08, 23.2], [3.14, 0.33, 36.18], [3.13, 2.79, 36.18], [5.91, 1.56, 35.49], [0.35, 8.93, 35.49], [4.99, 8.93, 34.71], [1.27, 1.56, 34.71], [4.07, 1.57, 33.72], [2.19, 8.93, 33.72], [6.75, 0.34, 32.85], [6.75, 2.79, 32.84], [2.21, 1.56, 31.98], [4.04, 8.93, 31.97], [1.32, 8.93, 31.07], [4.94, 1.57, 31.07], [0.42, 1.57, 30.18], [5.84, 8.93, 30.18], [3.13, 0.34, 29.29], [3.13, 2.79, 29.29], [5.84, 1.56, 28.4], [0.42, 8.93, 28.4], [4.93, 8.94, 27.49], [1.32, 1.56, 27.5], [4.03, 1.57, 26.61], [2.21, 8.93, 26.58], [6.74, 0.33, 25.74], [6.75, 2.8, 25.75], [2.21, 1.55, 24.84], [4.06, 8.97, 24.78], [1.3, 8.85, 23.82], [4.93, 1.58, 23.91], [0.19, 1.5, 23.18], [6.02, 8.91, 23.04]], "relaxed_positions_A": [[3.28, 8.64, 7.09], [3.95, 3.73, 7.09], [2.52, 6.07, 7.02], [4.7, 1.17, 7.02], [0.85, 9.33, 7.73], [6.37, 4.41, 7.73], [0.13, 6.81, 8.09], [7.1, 1.9, 8.1], [2.4, 2.68, 8.84], [4.83, 7.58, 8.84], [3.35, 0.12, 9.17], [3.88, 5.03, 9.17], [7.19, 8.22, 10.13], [0.05, 3.31, 10.13], [6.12, 5.7, 10.18], [1.11, 0.79, 10.18], [1.52, 5.74, 10.09], [5.72, 0.82, 10.08], [3.84, 6.35, 11.29], [3.39, 1.44, 11.29], [4.82, 3.69, 11.29], [2.41, 8.6, 11.29], [7.21, 9.57, 12.23], [0.03, 4.66, 12.23], [6.11, 7.14, 12.45], [1.12, 2.23, 12.45], [4.74, 0.23, 13.24], [2.5, 5.14, 13.24], [3.65, 7.62, 13.46], [3.59, 2.71, 13.46], [6.07, 3.63, 14.38], [1.17, 8.54, 14.38], [7.06, 1.01, 14.45], [0.18, 5.92, 14.45], [3.62, 9.01, 15.55], [3.62, 4.09, 15.55], [2.44, 6.55, 15.55], [4.79, 1.64, 15.55], [5.05, 6.55, 15.55], [2.18, 1.64, 15.55], [0.18, 7.18, 16.65], [7.06, 2.26, 16.65], [1.17, 4.56, 16.72], [6.07, 9.47, 16.72], [3.67, 0.51, 17.68], [3.68, 5.49, 17.6], [2.51, 7.95, 17.82], [4.79, 3.04, 17.85], [1.21, 1.09, 18.61], [6.07, 6.05, 18.81], [0.06, 8.54, 18.77], [7.19, 3.58, 18.85], [2.43, 4.3, 19.55], [4.89, 9.06, 20.05], [3.5, 1.77, 19.82], [3.58, 6.69, 19.85], [0.04, 0.2, 20.88], [0.15, 4.82, 21.04], [5.51, 6.51, 21.43], [1.23, 2.51, 20.98], [1.1, 7.59, 20.9], [5.76, 2.44, 20.94], [3.47, 7.88, 22.28], [3.33, 2.9, 22.39], [3.12, 5.36, 22.24], [2.87, 0.49, 22.1], [3.13, 5.23, 36.2], [3.12, 7.69, 36.2], [5.91, 6.46, 35.51], [0.34, 4.01, 35.51], [4.98, 4.01, 34.73], [1.26, 6.46, 34.73], [4.06, 6.47, 33.74], [2.18, 4.01, 33.74], [6.74, 5.24, 32.86], [6.74, 7.69, 32.86], [2.21, 6.46, 31.99], [4.03, 4.01, 31.99], [1.31, 4.01, 31.09], [4.93, 6.47, 31.09], [0.41, 6.47, 30.19], [5.83, 4.01, 30.19], [3.12, 5.24, 29.3], [3.12, 7.69, 29.3], [5.83, 6.46, 28.41], [0.41, 4.01, 28.41], [4.92, 4.01, 27.52], [1.31, 6.47, 27.53], [4.03, 6.48, 26.64], [2.18, 4.0, 26.59], [6.74, 5.23, 25.78], [6.73, 7.69, 25.76], [2.23, 6.45, 24.89], [3.99, 4.01, 24.86], [1.26, 3.95, 23.84], [4.96, 6.51, 24.01], [0.22, 6.42, 23.21], [5.96, 4.06, 23.18], [3.13, 0.32, 36.2], [3.12, 2.78, 36.2], [5.91, 1.55, 35.51], [0.34, 8.92, 35.51], [4.98, 8.92, 34.73], [1.26, 1.55, 34.73], [4.06, 1.55, 33.74], [2.18, 8.92, 33.74], [6.74, 0.32, 32.86], [6.74, 2.78, 32.86], [2.21, 1.55, 31.99], [4.03, 8.92, 31.99], [1.31, 8.92, 31.09], [4.93, 1.55, 31.09], [0.41, 1.56, 30.19], [5.83, 8.92, 30.19], [3.12, 0.33, 29.3], [3.12, 2.78, 29.3], [5.83, 1.55, 28.41], [0.41, 8.92, 28.41], [4.92, 8.93, 27.52], [1.31, 1.55, 27.51], [4.04, 1.56, 26.61], [2.2, 8.92, 26.57], [6.74, 0.31, 25.74], [6.74, 2.78, 25.75], [2.22, 1.54, 24.85], [4.05, 8.94, 24.81], [1.28, 8.86, 23.86], [4.96, 1.56, 23.92], [0.21, 1.51, 23.17], [6.0, 8.92, 23.03]], "largest_force_eV_per_A": 0.027}, "notes_on_the_results": {"warnings": ["The interface has rearranged, moving an atom of Sn in Cu₆Sn₅ by 1.7 Å. The work includes that, and another search could end elsewhere."]}, "run_times": ["structure search with the learned potential PET-MAD and D3 (130 atoms): 413 s on 16 vCPUs (AMD EPYC).", "r²SCAN+rVV10 relaxation of a slab in our DFT code, 8 runs (64 to 130 atoms): 58 to 565 s each on 16 vCPUs (AMD EPYC, Intel Xeon).", "r²SCAN+rVV10 single point of a slab in our DFT code, 3 runs (130 atoms): 357 to 442 s each on 60 vCPUs (AMD EPYC, Intel Xeon).", "r²SCAN+rVV10 single point of a slab in our DFT code, 5 runs (64 to 66 atoms): 78 to 177 s each on 16 vCPUs (AMD EPYC)."]}